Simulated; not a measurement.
{"formula": "AuScO2", "space_group": "R-3m", "property": "dielectric response", "method": {"name": "r²SCAN perturbation theory, at 0 K", "program": "dft", "known_error": "In our tests against measurements, in r²SCAN, electronic permittivities over 5, in transition metals' compounds, were typically 16% too high (12 crystals), and static ones under 20 in those compounds were 13% off (10, mostly measured at room temperature)."}, "notes": ["The indices and the reflectance, at normal incidence, hold well below the gap and above the vibrations, and the polarisability is by Clausius and Mossotti's relation. A single permittivity is a mean over directions, and the single index and the reflectance follow from the mean electronic permittivity. The principal indices are listed lowest first, and the birefringence is their spread.", "Tensors have x along a and y in the plane of a and b, and a Born tensor is that of the atom at its site's listed position, with a row for each direction of the field.", "The listed frequencies are harmonic, at Γ and transverse, with each degenerate set given once. Stability away from Γ wasn't calculated.", "The values leave out spin–orbit coupling.", "The remaining notes are on the crystal's structure and ground state.", "In our tests on compounds of Rh, Ir, Pd, Pt or Au with oxygen or a halogen, the gap in r²SCAN was typically 30 to 50% narrower than HSE06's, which may itself be too wide.", "With spin–orbit coupling a gap in r²SCAN is usually too narrow, so it needn't be nearer the real one than the gap without."], "caution": "Some of these results are doubtful; see the notes after them.", "structure": {"cell": {"a": 3.236, "c": 18.255}, "sites": [["Au", "3a", 0, 0, 0], ["Sc", "3b", 0, 0, 0.5], ["O", "6c", 0, 0, 0.112]], "relaxed_in": "r²SCAN", "starting_structure": "a calculated one from the Open Quantum Materials Database"}, "values": {"static_permittivity": 13.6, "electronic_permittivity": 6.62, "ionic_permittivity": 7.02, "refractive_index": 2.57, "principal_refractive_indices": [2.391, 2.659, 2.659], "birefringence": 0.267, "reflectance_below_the_gap": 0.194, "electronic_polarisability_Å3_per_formula_unit": 8.59, "static_permittivity_tensor": [[15.2, 0, 0], [0, 15.2, 0], [0, 0, 10.5]], "electronic_permittivity_tensor": [[7.07, 0, 0], [0, 7.07, 0], [0, 0, 5.72]], "born_charges_e": [{"site": "Au", "mean": 0.76, "tensor": [[0.18, 0, 0], [0, 0.18, 0], [0, 0, 1.91]]}, {"site": "Sc", "mean": 4.14, "tensor": [[4.36, 0, 0], [0, 4.36, 0], [0, 0, 3.7]]}, {"site": "O", "mean": -2.45, "tensor": [[-2.27, 0, 0], [0, -2.27, 0], [0, 0, -2.81]]}], "infrared_active_frequencies_cm-1": [113, 280, 362, 535], "permittivity_that_each_adds": [0.66, 0.31, 4.78, 1.27], "other_optical_frequencies_cm-1": [391, 667], "highest_polar_longitudinal_frequency_cm-1": 696}, "ground_state": {"method": "r²SCAN", "program": "dft", "energy_above_hull_meV_per_atom": 18, "magnetic_order": "none"}, "notes_on_the_results": {"notes": ["The k-mesh may be coarse for the vibrations. It wasn't refined further, since a small error in their forces would change the static permittivity by under 4%.", "Of the 7.02 that the ions add to the mean permittivity, 4.78 comes from the vibration at 362 cm⁻¹ (kinetic energy 69% O and 30% Sc), 1.27 from that at 535 cm⁻¹ (87% O) and 0.66 from that at 113 cm⁻¹ (53% Sc, 28% Au and 19% O). The polar vibrations' mean frequency, weighted by what each adds and taken over inverse squares, is 269 cm⁻¹.", "The lowest optical vibration's kinetic energy is 53% Sc, 28% Au and 19% O, and the highest one's 100% O.", "The structure's symmetry forbids piezoelectricity."]}, "run_times": {"this_property": ["r²SCAN DFPT Γ-point phonons, permittivity and Born charges with their ground state (4 atoms, 338 k-points, further k-points of its own for the field's response): 30 s on 4 vCPUs (AMD EPYC)."]}}